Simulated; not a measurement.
{"formula": "Ta6W5Rh", "space_group": "Immm", "property": "Bader charges", "method": {"name": "r²SCAN, with Bader's analysis of the density", "program": "our DFT code", "known_error": "In our tests on over 100 crystals, our DFT code's and VASP's mean charges of an element differed by 0.01 e in the median, and by about 0.3 e at most, in perchlorates, where our DFT code's match a calculation with all the electrons."}, "notes": ["Sites are numbered by element in the order of the structure's list, and are given only where an element's atoms differ by 0.05 e or more.", "A Bader charge is not an oxidation state: in a salt it's usually smaller, and in an alloy it also counts how the atoms share the space.", "Our own script averages the atoms' charges, and gives any maximum of the density on a bond between two like atoms of a non-metal or metalloid to those atoms.", "Electrons between the atoms, as in an electride, count as an atom's unless the density has a maximum there.", "The values leave out spin–orbit coupling."], "structure": {"cell": {"a": 4.557, "b": 6.426, "c": 13.64}, "sites": [["Ta", "4g", 0, 0.2481, 0], ["Ta", "8l", 0, 0.2511, 0.3329], ["W", "2b", 0, 0.5, 0.5], ["W", "4i", 0, 0, 0.1664], ["W", "4j", 0.5, 0, 0.3342], ["Rh", "2c", 0.5, 0.5, 0]], "relaxed_in": "r²SCAN", "starting_structure": "a calculated one from the Alexandria database"}, "values": {"mean_charges_e": {"Ta": 0.81, "W": -0.71, "Rh": -1.33}, "charges_of_unlike_sites_e": {"Ta1": 0.85, "Ta2": 0.79, "W1": -0.75, "W2": -0.67, "W3": -0.73}, "mean_basin_volumes_Å3": {"Ta": 14.5, "W": 18.8, "Rh": 19.0}}, "ground_state": {"method": "r²SCAN", "program": "our DFT code", "energy_above_hull_meV_per_atom": 6, "magnetic_order": "none"}, "run_times": {"this_property": ["Our DFT code, r²SCAN single point with Bader charges (12 atoms, 480 k-points): 26 s on 16 vCPUs (AMD EPYC)."]}}